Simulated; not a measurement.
{"formula": "Y2Ni2Pt5Al", "space_group": "P4/mbm", "property": "electric field gradients and quadrupole couplings", "method": {"name": "r²SCAN", "program": "our DFT code", "known_error": "These runs use our DFT code's usual PAW data, as the ground state did."}, "notes": ["The gradients are for atoms at rest. Vzz is the tensor's principal value of largest size. A coupling is the size of eQVzz/h, for the isotope's tabulated quadrupole moment Q (Stone, IAEA, INDC(NDS)-0833, 2021). A site's number counts its element's sites in the structure's order.", "Spin–orbit coupling is left out, which can move the gradients at and beside Pt. In our tests it moved some heavy elements' by next to nothing, and Bi's in Bi₂Se₃ by over half.", "The gradients are those of the magnetic state, whose order, uneven filling of the orbitals or slight distortion can give a site a gradient or an asymmetry that the structure's symmetry forbids. Where it makes a site's atoms differ, the largest is given. An NQR line leaves out the hyperfine field of that order, which would split it."], "caution": "Some of these results are doubtful; see the notes after them.", "values": {"sites": {"Y": {"Vzz_1e21_V_per_m2": -3.8, "asymmetry": 0.36}, "Ni": {"Vzz_1e21_V_per_m2": 3.27, "asymmetry": 0.17, "isotope": "61Ni", "quadrupole_coupling_size_MHz": 12.8, "highest_NQR_line_MHz": 6.43}, "Pt1": {"Vzz_1e21_V_per_m2": -22.1, "asymmetry": 0.54, "Vzz_axis": "at right angles to c"}, "Pt2": {"Vzz_1e21_V_per_m2": -13.0, "asymmetry": 0.59, "Vzz_axis": "at right angles to c"}, "Al": {"Vzz_1e21_V_per_m2": -0.84, "asymmetry": 0.0, "isotope": "27Al", "quadrupole_coupling_size_MHz": 2.97, "highest_NQR_line_MHz": 0.891}}}, "structure": {"cell": {"a": 9.189, "c": 3.857}, "sites": [["Y", "4g", 0.174, 0.674, 0], ["Ni", "4g", 0.3758, 0.8758, 0], ["Pt", "2c", 0, 0.5, 0.5], ["Pt", "8j", 0.0683, 0.2044, 0.5], ["Al", "2a", 0, 0, 0]], "relaxed_in": "r²SCAN", "starting_structure": "a calculated one from the Alexandria database"}, "ground_state": {"method": "r²SCAN", "program": "our DFT code", "energy_above_hull_meV_per_atom": 47, "magnetic_order": "ferromagnetic"}, "notes_on_the_results": {"notes": ["By Löwdin's projections in our DFT code, Pt1's d orbitals hold 8.99 electrons, and dxy + dx²−y² − (dxz + dyz)/2 − dz² is +0.09, with z along the axis of Vzz; Pt2's d orbitals hold 9.04 electrons, and dxy + dx²−y² − (dxz + dyz)/2 − dz² is +0.07, with z along the axis of Vzz. These counts move charge from anions to cations, so they compare only between sites with like neighbours, and to about 0.03 electron. A positive imbalance makes Vzz more positive, but uneven p orbitals, which aren't counted, often outweigh it.", "The gradient at Pt1 and Pt2 is what is left of large parts that cancel.", "The gradient at Ni is less sure than the known error says. In our repeats of gradients over 0.3 × 10²¹ V/m² that passed our other checks, our DFT code's and VASP's sizes differed by over a quarter at 17 of 48 sites of Ni, against 4% of the sites of most other elements.", "At Y, Ni and Al, a coarser mesh of k-points may change the gradient by up to a quarter, or by 0.04 × 10²¹ V/m² where it is small.", "We haven't compared a gradient at Pt1 and Pt2 with measurement, so the known error doesn't cover it.", "The remaining notes are on the crystal's structure and ground state.", "DFT often gives a metal weak moments that the real one lacks, so this one's may not be real."]}, "run_times": {"this_property": ["Our DFT code, r²SCAN single point with electric field gradients (20 atoms, 550 k-points, spin-polarised): 92 s on 16 vCPUs (Intel Xeon).", "Our DFT code, r²SCAN single point with electric field gradients on a coarser k-mesh as a check (20 atoms, 288 k-points, spin-polarised): 5.1 min on 4 vCPUs (Intel Xeon).", "Our DFT code, r²SCAN single point (20 atoms, 288 k-points, spin-polarised): 1.8 min on 16 vCPUs (Intel Xeon).", "Together these used 73 vCPU-minutes."]}}